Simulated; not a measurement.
{"formula": "LiAc4RhO8", "space_group": "Cmmm", "property": "relaxed structure and formation energy", "method": {"name": "r²SCAN", "program": "dft", "known_error": "On oxides and halides in our tests, it missed measured formation enthalpies by 0.07 eV per atom and volumes by 1% on average."}, "notes": ["A learned potential took the relaxation's first steps, and DFT finished it. No distortion of lower symmetry was looked for, except any that an order of spins or orbitals brings, so the crystal may be unstable against one.", "The values with spin–orbit coupling rest on a further run, with no atom moved and the spins started along c. All the others leave it out.", "The hull is built from a list of measured and predicted phases of these elements, in the same method. Most of those were relaxed by a learned potential and then loosely by DFT, which in a few left the potential's cell as it was.", "In our tests the cohesive energies of 22 transition metals missed by 0.4 eV per atom on average, and a compound carries its elements' errors in proportion.", "A label such as Ac1 counts that element's sites, in the structure's order.", "The formation energy is relative to bcc Li, fcc Rh, fcc Ac and O₂ molecules.", "Our list of phases has no other structure of this formula, so none was compared.", "Actinium has no stable isotope, so this crystal is radioactive.", "Its gap is called direct or indirect in the zone of the magnetic cell, which is twice as large as the crystal's primitive cell and folds its bands.", "The magnetic orders were compared without spin–orbit coupling, which is strong on Rh, and can change which is lowest.", "r²SCAN can choose the wrong magnetic order, or give one to a crystal that really has none."], "caution": "Some of these results are doubtful; see the notes after them.", "structure": {"cell": {"a": 5.896, "b": 13.088, "c": 5.847}, "sites": [["Li", "2a", 0, 0, 0], ["Rh", "2c", 0.5, 0, 0.5], ["Ac", "4i", 0, 0.3529, 0], ["Ac", "4j", 0, 0.1491, 0.5], ["O", "8m", 0.25, 0.25, 0.2474], ["O", "8o", 0.2589, 0, 0.2632]], "relaxed_in": "r²SCAN", "before_relaxation": {"source": "a guess, made by putting other elements into another crystal's structure, and relaxing or resizing it with learned potentials", "space_group": "Cmmm", "cell": {"a": 5.795, "b": 12.888, "c": 5.797}, "sites": [["Li", "2a", 0, 0, 0], ["Rh", "2c", 0.5, 0, 0.5], ["Ac", "4i", 0, 0.3548, 0], ["Ac", "4j", 0, 0.1456, 0.5], ["O", "8m", 0.25, 0.25, 0.2485], ["O", "8o", 0.2552, 0, 0.256]]}}, "values": {"formation_energy_eV_per_atom": -2.969, "energy_above_hull_meV_per_atom": 13, "cohesive_energy_eV_per_atom": 6.1, "band_gap_eV": 0.52, "gap_is_direct": false, "least_direct_gap_eV": 0.53, "density_g_per_cm3": 8.43, "volume_Å3_per_atom": 16.12, "magnetic_order": "antiferromagnetic", "kind_of_order_is_decided_in_this_method": false, "net_moment_μB_per_formula_unit": 0.0, "formation_energy_with_spin_orbit_eV_per_atom": -2.966, "band_gap_with_spin_orbit_eV": 0.51, "dimensions_of_bonding": 3, "is_polar": false, "nearest_neighbours_Å": {"Rh–O": 1.98, "Li–O": 2.17, "Ac–O": 2.47}, "neighbours": {"Li": "4 O at 2.17 Å [LiO₄ square]", "Rh": "4 O at 1.98 Å [RhO₄ square]", "Ac1": "8 O (4 at 2.47 and 4 at 2.85 Å) [AcO₈ cube]", "Ac2": "8 O (4 at 2.47 and 4 at 2.84 Å) [AcO₈ cube]", "O1": "4 Ac at 2.47 Å", "O2": "1 Rh at 1.98 Å, 1 Li at 2.17 Å and 4 Ac (2 at 2.84 and 2 at 2.85 Å)"}, "shortest_distances_of_other_pairs_Å": {"Rh–Ac": 3.5, "Li–Ac": 3.52, "Ac–Ac": 3.85}, "lowest_mixture_of_other_formulas": [{"formula": "Ac2O3", "space_group": "P-3m1", "share_of_atoms": 0.536, "formation_energy_eV_per_atom": -3.6, "structure_is_from": "the Materials Project"}, {"formula": "AcRhO3", "space_group": "Pnma", "share_of_atoms": 0.357, "formation_energy_eV_per_atom": -2.356, "structure_is_by_analogy": true}, {"formula": "Li2O", "space_group": "Fm-3m", "share_of_atoms": 0.107, "formation_energy_eV_per_atom": -1.982, "structure_is_from": "the Materials Project"}], "energy_above_that_mixture_meV_per_atom": 13}, "notes_on_the_results": {"notes": ["Through its 4 O, Li shares edges with 8 Ac, and corners with 4 Rh. Through its 4 O, Rh shares edges with 8 Ac, and corners with 4 Li. Through its 8 O, each Ac shares a face with 1 Ac, edges with 2 Li, 2 Rh and 8 Ac, and corners with 4 Ac.", "The relaxed crystal is itself among the listed phases, one built by analogy with a form of LiLa₄AuO₈.", "The magnetic order is undecided, since the states that were compared may fill their orbitals differently.", "Without a U, the gap in r²SCAN of a compound with moments on an open d shell can be several times too narrow."]}, "run_times": {"relaxation_and_ground_state": ["The learned potential PET-MAD, first guess at the structure, which DFT may not use (14 atoms): 12 s on 4 vCPUs (Intel Xeon).", "r²SCAN single point, 6 runs (14 atoms): from 33 s (96 k-points, light settings) to 1.8 min (144 k-points, spin-polarised, light settings) on 4 vCPUs (Intel Xeon), summing to 7.8 min.", "r²SCAN single point, 8 runs (spin-polarised): from 22 s (28 atoms, 48 k-points, light settings) to 74 s (28 atoms, 100 k-points) on 16 vCPUs (Intel Xeon), summing to 5.9 min.", "r²SCAN relaxation, 2 runs (spin-polarised): 92 s (28 atoms, 48 k-points, 6 steps) and 3.1 min (14 atoms, 200 k-points, 7 steps) on 16 vCPUs (Intel Xeon).", "r²SCAN single point with band energies, 3 runs (28 atoms, spin-polarised): from 58 s (36 k-points, bands at 12 k-points) to 2.5 min (100 k-points, bands at 107 k-points) on 16 vCPUs (Intel Xeon), summing to 4.8 min.", "r²SCAN+SOC single point with band energies (28 atoms, 36 k-points, bands at 12 k-points): 11 min on 16 vCPUs (Intel Xeon).", "Together these used 7.6 vCPU-hours."]}}